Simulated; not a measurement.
{"formula": "MgInAlTe4", "space_group": "I-4", "property": "self-trapping of a carrier as a small polaron", "of": {"carrier": "electron"}, "method": {"name": "r²SCAN+rVV10 supercell at one k-point, searched from several distortions in PBEsol, with the carrier's self-interaction avoided by taking its energy from an orbital of the distorted, neutral cell and its forces from a run with a twentieth of it, and corrected for the cell's size", "program": "VASP 6.6.1, with our DFT code for the permittivities, and pydefect 0.10.1 for the correction", "known_error": "In 34 cases in oxides and halides, of which only three were free holes, it agreed with measurement on whether a carrier traps itself."}, "notes": ["The supercell has 56 atoms, and its images lie 12.4 Å apart. In that cell, at one mean-value k-point, away from Γ, VASP relaxed one starting distortion with PBEsol, and then with r²SCAN+rVV10 the lowest that stayed localised. In r²SCAN+rVV10, at that k-point, the undistorted cell's lowest empty orbital is 52% on Te and 48% on In, counting only what lies within spheres about the atoms, which would miss much of it if it is s-like. The electron's level is the energy of the lowest empty orbital of the distorted, neutral cell.", "A starting distortion around a single atom was calculated for In, and for no other element.", "The values leave out spin–orbit coupling.", "The remaining notes are on the crystal's structure and ground state.", "The gap in r²SCAN+rVV10 is typically 20 to 30% too narrow, by our tests.", "With spin–orbit coupling a gap in r²SCAN+rVV10 is usually too narrow, so it needn't be nearer the real one than the gap without."], "structure": {"cell": {"a": 6.198, "c": 12.212}, "sites": [["Mg", "2a", 0, 0, 0], ["In", "2c", 0, 0.5, 0.25], ["Al", "2b", 0, 0, 0.5], ["Te", "8g", 0.2144, 0.2608, 0.6303]], "relaxed_in": "r²SCAN+rVV10", "starting_structure": "a calculated one, made by putting other elements into a structure from the Materials Project or the Crystallography Open Database and relaxing it with the learned potential PET-OMat"}, "values": {"trapping_energy_eV": 0.0}, "ground_state": {"method": "r²SCAN+rVV10", "program": "our DFT code", "energy_above_hull_meV_per_atom": 0, "magnetic_order": "none"}, "notes_on_the_results": {"notes": ["A localised electron is only metastable, and costs 0.14 eV more than a free one at the conduction-band bottom. So the trapping energy is given as 0. Its level lies 0.22 eV below that edge, and the distortion costs 0.36 eV.", "26% of its orbital is on one In, with 15% on another In and 32% in all on four Te, up to 8.7 Å away. The first In's 4 bonds to Te, of 2.81 Å, lengthen by 0.10 Å.", "These energies already include pydefect's correction for the cell's small size, mostly for the ions' polarisation beyond it. It lowers the electron's energy by 0.05 eV and deepens its level by 0.09 eV, but those parts depend on the supercell, and only the totals belong to the crystal. The correction uses a high-frequency permittivity of 7.0 to 7.1 by axis, and a static permittivity of 9.2 to 10.1 by axis."]}, "run_times": {"this_property": ["Our DFT code, r²SCAN single point, 2 runs (7 atoms): 9 s (36 k-points) and 17 s (200 k-points) on 4 vCPUs (AMD EPYC).", "Our DFT code, r²SCAN single point with band energies, 2 runs (7 atoms, 36 k-points): 12 s (bands at 27 k-points) and 20 s (bands at 62 k-points) on 4 vCPUs (AMD EPYC).", "Our DFT code, r²SCAN DFPT Γ-point phonons, permittivity and Born charges with their ground state (7 atoms, 75 k-points, 7×7×7 k-mesh for the density and further k-points of its own for the field's response): 2.9 min on 4 vCPUs (AMD EPYC).", "pydefect, finite-size charge corrections, 2 runs: 3 to 5 s each on 4 vCPUs (AMD EPYC)."]}}